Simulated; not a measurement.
{"formula": "Pt2VAl", "space_group": "P4/mmm", "property": "plasma frequency and Fermi velocity", "method": {"name": "r²SCAN", "program": "The DFT code and BoltzTraP2 26.3.1", "known_error": "In our tests on 28 metals, its plasma frequencies missed the measured ones by 13% in the median and were mostly too high, most of all in the magnets Fe and FeSn, at 1.7 and 2.6 times the measured."}, "notes": ["BoltzTraP2 interpolated the bands from 7293 irreducible k-points. The sums over the Fermi surface are at 300 K, without spin–orbit coupling. The plasma frequency is Drude's, unscreened. All electrons are taken to have one mean free path λ, which isn't calculated. Correlations that make electrons heavier are left out.", "These are the figures of the magnetic order that is given, and can change much with that order.", "The remaining notes are on the crystal's structure and ground state.", "r²SCAN can give a metal moments that are too large, or that the real one lacks, and can choose the wrong order."], "values": {"plasma_frequency_eV": 3.54, "rms_fermi_velocity_1e5_m_per_s": 4.48, "resistivity_times_mean_free_path_1e-16_ohm_m2": 20.4, "lowest_plasma_frequency_eV": 2.76, "highest_plasma_frequency_eV": 4.73, "resistivity_times_mean_free_path_along_best_axis_1e-16_ohm_m2": 13.4, "resistivity_times_mean_free_path_along_worst_axis_1e-16_ohm_m2": 27.7}, "structure": {"cell": {"a": 2.818, "c": 7.279}, "sites": [["Pt", "2g", 0, 0, 0.2686], ["V", "1c", 0.5, 0.5, 0], ["Al", "1d", 0.5, 0.5, 0.5]], "relaxed_in": "r²SCAN", "starting_structure": "a calculated one from the Alexandria database"}, "ground_state": {"method": "r²SCAN", "program": "dft", "energy_above_hull_meV_per_atom": 31, "magnetic_order": "antiferromagnetic"}, "notes_on_the_results": {"notes": ["The plasma frequency is 2.76 eV in the ab plane and 4.73 along c, with a root mean square of 3.54. On their own k-mesh, these sums have 0.35 states per eV and atom at the Fermi level.", "The resistivity times λ is 27.7 × 10⁻¹⁶ Ω m² in the ab plane and 13.4 along c, with a harmonic mean of 20.4."]}, "run_times": {"this_property": ["r²SCAN single point with band energies, 23 runs (8 atoms, 810 k-points, spin-polarised): from 10 s (bands at 75 k-points) to 46 s (bands at 546 k-points) on 16 vCPUs, summing to 6.9 min.", "BoltzTraP2, band interpolation and Boltzmann transport, 5 runs (8 atoms): from 7 s (8 bands, 75 irreducible k-points) to 82 s (10 bands, 2,754 irreducible k-points) on 4 vCPUs (AMD EPYC), summing to 2.1 min.", "BoltzTraP2, band interpolation and Boltzmann transport (8 atoms, 10 bands, 7,293 irreducible k-points): 4.5 min on 32 vCPUs (AMD EPYC).", "Together these used 4.3 vCPU-hours."]}}